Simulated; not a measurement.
{"material": "Cmcm ZrSi₂(021) on P6₃/mmc CrSb(10-10)", "family": "joints between two conductors", "design": {"substrate": "CrSb", "film": "ZrSi2", "fit": 1}, "method": "One abrupt interface between two stoichiometric slabs in vacuum, at 0 K, with the film strained to the substrate. Indices are on the axes of each space group's standard setting. Each crystal was relaxed beforehand in r²SCAN+rVV10 in VASP. The learned potential PET-MAD ranked its faces and endings, and with D3 chose the arrangement, and but for magnetic metals and some other magnets set the film's thinning and inner displacements and each slab's far face, which DFT holds as they are. r²SCAN+rVV10 in our DFT code (PAW, 480 eV, dipole correction) relaxed up to 6 Å on each side of the interface, and the same atoms of each slab alone, for up to three pairs of endings. The values are those of the pair with the highest work of separation less the cost of its two cuts, which is the potential's less what the bare slabs gain in DFT.", "check_against_measurements": {"summary": "The works were compared with published values for 30 pairs. The 6 pairs of solid elements, whose values rest on estimated surface energies, were 0.27 J/m² off (root mean square), but the 24 of a metal on a carbide, nitride or boride, mostly measured as liquid drops and then raised by 28% (the median by which the solid metals' calculated surface energies exceed their liquids' measured surface tensions), were 1.3 J/m² too high on average, and their differences hardly beat predicting none (1.15 against 1.26 J/m²). The work functions of 41 faces, nearly all of elements, were 0.31 eV off, and 0.11 eV too low on average. Works between other compounds, and the distance, are unchecked. About a fifth of the library was added after this comparison: most of its magnets, ordered alloys and semimetals, every crystal of over 24 atoms, and those with Pr, Nd or a noble gas.", "properties": {"work of separation": {"bar": "missed, with an error in a change of 1.18 J/m², against a bar of 0.45 and 1.44 for predicting no change", "least_change_taken_as_resolved": "1.45 J/m²"}, "contact potential": {"bar": "missed, with an error in a change of 0.41 eV, against a bar of 0.30 and 0.82 for predicting no change", "least_change_taken_as_resolved": "0.45 eV"}}}, "warnings": ["r²SCAN often makes a magnetic metal's moments too large, as it may CrSb's.", "Nothing tests how far the two crystals would react in time, or whether this interface could be grown. Other faces, endings or oxygen contents can give very different values."], "caution": "Some of these results are doubtful; see the notes after them.", "substrate": {"formula": "CrSb", "space_group": "P6_3/mmc", "lattice_lengths_A": [4.161, 4.161, 5.501], "face": "(10-10)", "cells_in_the_ending": 1, "outer_planes_before_relaxing": "Sb, Cr₂ at 1.2 Å, Sb at 2.4 Å", "on_the_relaxed_bare_face": "each element's outermost atom lies at a depth of 0.0 Å for Sb and 1.2 Å for Cr", "space_group_note": "The group is that without the spins. The cell was relaxed in a magnetic order of lower symmetry.", "bare_work_function_eV": 5.02}, "film": {"formula": "ZrSi2", "space_group": "Cmcm", "lattice_lengths_A": [3.682, 14.811, 3.664], "face": "(021)", "cells_in_the_ending": 1, "outer_planes_before_relaxing": "Si, Si at 0.3 Å, Zr₂ at 1.2 Å, Si at 2.0 Å", "on_the_relaxed_bare_face": "each element's outermost atom lies at a depth of 0.0 Å for Si and 1.1 Å for Zr", "note": "The lattice lengths are the unstrained crystal's, and the bare levels the strained film's.", "bare_work_function_eV": 4.87}, "fit": "3 cells of ZrSi₂(021) on 4 of CrSb(10-10), with [3-12] along [2-42-3], in 91.6 Å² and 136 atoms; the film is strained by +0.7% and −0.4% in the plane and +0.1% along its normal", "values": {"work_of_separation_J_per_m2": 1.75, "shortest_distance_across_A": 2.32, "contact_potential_eV": -0.14}, "standard_errors": {}, "definitions": {"work_of_separation_J_per_m2": "The energy to part the interface into two relaxed slabs, with the film still strained.", "shortest_distance_across_A": "The shortest distance between an atom of the substrate and one of the film.", "contact_potential_eV": "The film's work function less the substrate's, on the bare faces that join."}, "search": ["the learned potential PET-MAD, with D3's dispersion, relaxed 32 placings, and has a work of separation of 1.93 J/m² for this one", "CrSb ends, before relaxing and in one cell of its face, in Sb, Cr₂ at 1.2 Å, Sb at 2.4 Å", "ZrSi₂ ends, before relaxing and in one cell of its face, in Si, Si at 0.3 Å, Zr₂ at 1.2 Å, Si at 2.0 Å", "the potential has no spin, and was given V in place of Cr", "in the search, magnetic CrSb kept its bulk's structure throughout"], "other_endings": [], "bonding": "shortest distance across 2.32 Å (Si–Cr, the film's atom first); contacts within 1.17 times their covalent radii and 0.7 Å of both atoms' shortest: Si–Cr 8.7 per nm² at 2.32–2.90 Å, Si–Sb 4.4 per nm² at 2.69–2.90 Å, Zr–Sb 5.5 per nm² at 2.86–3.11 Å", "magnetism": ["bulk CrSb is antiferromagnetic, with 3.4 µB on Cr, which came lowest from 6 collinear starts in VASP's r²SCAN before it was relaxed, by 107 meV for each magnetic atom; longer and non-collinear orders weren't tried, and the real crystal's may differ", "in our DFT code's spheres, which differ from VASP's, its magnetic atoms nearest the interface have 2.6 to 3.4 µB on Cr, against 3.4 µB on Cr at the bare face; inside the slab they have 3.2 µB on Cr", "CrSb's cells are counted as magnetic ones, and its slab's moments needn't cancel", "with spins started as in the bulk, the joined cell has −0.2 µB, and its parts 0.0"], "moments_of_the_structures_atoms_bohr_magnetons": [0.0, 3.42, -3.42, -0.0, 0.0, 3.21, -3.21, 0.01, 0.01, 3.13, -3.14, 0.0, -0.01, 3.32, -3.37, -0.03, -0.0, 3.41, -3.42, -0.0, -0.0, 3.21, -3.21, 0.0, -0.0, 3.16, -3.21, -0.0, -0.01, 3.0, -2.6, 0.01, 0.0, 3.41, -3.42, 0.0, -0.0, 3.21, -3.21, 0.0, -0.0, 3.14, -3.21, 0.0, -0.01, 3.23, -3.2, -0.02, -0.0, 3.42, -3.42, 0.0, 0.0, 3.21, -3.21, -0.0, 0.01, 3.15, -3.17, -0.03, -0.01, 3.08, -2.97, 0.02, 0.0, 0.0, 0.0, 0.0, 0.0, -0.0, 0.0, 0.0, 0.0, -0.0, -0.0, -0.0, 0.0, -0.0, -0.0, -0.0, 0.0, -0.0, 0.0, -0.0, -0.03, 0.0, -0.05, -0.05, 0.0, 0.0, 0.0, 0.0, -0.0, 0.0, -0.0, 0.0, 0.0, -0.0, -0.0, -0.0, 0.0, 0.0, 0.0, -0.0, -0.0, 0.0, 0.01, 0.01, -0.02, -0.03, 0.01, -0.01, 0.0, 0.0, -0.0, -0.0, -0.0, -0.0, -0.0, 0.0, -0.0, 0.0, 0.0, -0.0, -0.0, 0.0, -0.0, -0.01, -0.0, 0.0, -0.0, 0.0, -0.0, -0.02, 0.05, 0.03], "structure": {"cell_A": [[8.322, 5.501, 0.0], [-8.322, 5.501, 0.0], [0.0, 0.0, 40.32]], "symbols": "Sb Cr Cr Sb Sb Cr Cr Sb Sb Cr Cr Sb Sb Cr Cr Sb Sb Cr Cr Sb Sb Cr Cr Sb Sb Cr Cr Sb Sb Cr Cr Sb Sb Cr Cr Sb Sb Cr Cr Sb Sb Cr Cr Sb Sb Cr Cr Sb Sb Cr Cr Sb Sb Cr Cr Sb Sb Cr Cr Sb Sb Cr Cr Sb Si Si Zr Zr Si Si Si Si Zr Zr Si Si Si Si Zr Zr Si Si Si Si Zr Zr Si Si Si Si Zr Zr Si Si Si Si Zr Zr Si Si Si Si Zr Zr Si Si Si Si Zr Zr Si Si Si Si Zr Zr Si Si Si Si Zr Zr Si Si Si Si Zr Zr Si Si Si Si Zr Zr Si Si", "substrate_atoms": 64, "positions_from_the_learned_potential_A": [[-4.16, 6.88, 6.82], [-2.08, 5.5, 8.02], [-2.08, 8.25, 8.02], [-0.0, 9.63, 9.22], [-2.08, 6.88, 10.43], [-0.0, 5.5, 11.63], [-0.0, 8.25, 11.63], [6.24, 4.13, 12.83], [-4.16, 6.88, 14.03], [-2.08, 5.5, 15.23], [-2.08, 8.25, 15.23], [-0.0, 9.63, 16.43], [-2.08, 6.88, 17.63], [-4.16, 5.5, 18.83], [4.16, 2.75, 18.83], [6.24, 4.13, 20.04], [0.0, 1.38, 6.82], [-6.24, 5.5, 8.02], [2.08, 2.75, 8.02], [4.16, 4.13, 9.22], [-6.24, 6.88, 10.43], [-4.16, 5.5, 11.63], [4.16, 2.75, 11.63], [2.08, 4.13, 12.83], [0.0, 1.38, 14.03], [-6.24, 5.5, 15.23], [2.08, 2.75, 15.23], [4.16, 4.13, 16.43], [-6.24, 6.88, 17.63], [0.0, 0.0, 18.83], [0.0, 2.75, 18.83], [2.08, 4.13, 20.04], [0.0, 6.88, 6.82], [2.08, 5.5, 8.02], [2.08, 8.25, 8.02], [-4.16, 4.13, 9.22], [2.08, 6.88, 10.43], [4.16, 5.5, 11.63], [4.16, 8.25, 11.63], [2.08, 9.63, 12.83], [0.0, 6.88, 14.03], [2.08, 5.5, 15.23], [2.08, 8.25, 15.23], [-4.16, 4.13, 16.43], [2.08, 6.88, 17.63], [0.0, 5.5, 18.83], [-0.0, 8.25, 18.83], [2.08, 9.63, 20.04], [4.16, 6.88, 6.82], [6.24, 5.5, 8.02], [-2.08, 2.75, 8.02], [-0.0, 4.13, 9.22], [-2.08, 1.38, 10.43], [8.32, 5.5, 11.63], [-0.0, 2.75, 11.63], [-2.08, 4.13, 12.83], [4.16, 6.88, 14.03], [6.24, 5.5, 15.23], [-2.08, 2.75, 15.23], [-0.0, 4.13, 16.43], [-2.08, 1.38, 17.63], [4.16, 5.5, 18.83], [-4.16, 2.75, 18.83], [-2.08, 4.13, 20.04], [-2.88, 5.42, 33.5], [-6.76, 5.42, 33.03], [-1.09, 3.59, 32.42], [-4.68, 3.58, 32.26], [0.88, 9.09, 31.56], [-2.69, 5.42, 31.18], [-4.89, 5.42, 30.24], [-0.01, 3.58, 29.82], [-2.74, 3.58, 29.16], [1.94, 9.09, 28.9], [-0.8, 5.42, 28.23], [-4.27, 5.42, 27.88], [-6.48, 5.42, 26.92], [-1.63, 3.58, 26.58], [-4.39, 3.59, 25.88], [0.31, 5.4, 25.61], [-2.44, 5.38, 24.96], [-6.11, 5.41, 24.59], [0.33, 3.59, 23.43], [-3.26, 3.63, 23.22], [2.37, 8.99, 22.71], [-1.31, 5.44, 22.45], [-4.04, 5.58, 21.61], [-7.75, 5.29, 21.79], [5.44, 7.25, 33.5], [1.56, 7.25, 33.03], [7.23, 5.42, 32.42], [3.64, 5.42, 32.26], [0.88, 5.42, 31.56], [5.63, 7.25, 31.18], [3.43, 7.25, 30.24], [-0.01, 10.92, 29.82], [5.59, 5.42, 29.16], [1.94, 5.42, 28.9], [-0.8, 1.75, 28.23], [4.05, 7.25, 27.88], [1.85, 7.25, 26.92], [6.7, 5.42, 26.58], [4.0, 5.42, 25.88], [0.32, 1.83, 25.65], [-2.42, 1.79, 24.88], [2.46, 7.19, 24.63], [7.91, 5.51, 23.99], [5.07, 5.46, 23.16], [2.35, 5.43, 22.58], [-1.35, 1.83, 22.19], [4.21, 7.1, 21.26], [0.45, 7.06, 21.03], [-2.88, 9.09, 33.5], [1.56, 3.58, 33.03], [-1.09, 7.25, 32.42], [-4.68, 7.25, 32.26], [0.88, 1.75, 31.56], [-2.69, 9.09, 31.18], [3.43, 3.58, 30.24], [-0.01, 7.25, 29.82], [-2.74, 7.25, 29.16], [1.94, 1.75, 28.9], [-0.8, 9.09, 28.23], [4.05, 3.58, 27.88], [1.85, 3.59, 26.92], [-1.63, 7.25, 26.58], [-4.4, 7.23, 25.89], [0.31, 9.05, 25.64], [-2.45, 9.07, 25.02], [2.39, 3.63, 24.61], [0.38, 7.19, 23.54], [-3.23, 7.18, 23.32], [2.36, 1.8, 22.7], [-1.25, 8.97, 22.59], [4.36, 3.46, 21.83], [0.94, 1.61, 20.51]], "relaxed_positions_A": [[-4.16, 6.88, 6.82], [-2.08, 5.5, 8.02], [-2.08, 8.25, 8.02], [0.0, 9.63, 9.22], [-2.08, 6.88, 10.43], [0.0, 5.5, 11.63], [0.0, 8.25, 11.63], [6.24, 4.13, 12.83], [-4.16, 6.88, 14.03], [-2.11, 5.51, 15.24], [-2.09, 8.24, 15.25], [0.0, 9.62, 16.39], [-2.2, 6.85, 17.67], [-4.11, 5.41, 19.08], [4.13, 2.75, 19.03], [6.23, 4.32, 19.77], [0.0, 1.38, 6.82], [-6.24, 5.5, 8.02], [2.08, 2.75, 8.02], [4.16, 4.13, 9.22], [-6.24, 6.88, 10.43], [-4.16, 5.5, 11.63], [4.16, 2.75, 11.63], [2.08, 4.13, 12.83], [0.0, 1.38, 14.03], [-6.21, 5.49, 15.24], [2.09, 2.75, 15.24], [4.16, 4.11, 16.44], [-6.12, 6.83, 17.63], [0.07, 0.05, 18.73], [0.08, 2.77, 18.53], [2.03, 4.24, 19.83], [0.0, 6.88, 6.82], [2.08, 5.5, 8.02], [2.08, 8.25, 8.02], [-4.16, 4.13, 9.22], [2.08, 6.88, 10.43], [4.16, 5.5, 11.63], [4.16, 8.25, 11.63], [2.08, 9.63, 12.83], [0.0, 6.88, 14.03], [2.09, 5.51, 15.21], [2.09, 8.24, 15.23], [-4.15, 4.09, 16.5], [1.99, 6.84, 17.63], [-0.17, 5.55, 18.99], [-0.1, 8.19, 18.79], [2.08, 9.43, 19.82], [4.16, 6.88, 6.82], [6.24, 5.5, 8.02], [-2.08, 2.75, 8.02], [0.0, 4.13, 9.22], [-2.08, 1.38, 10.43], [8.32, 5.5, 11.63], [0.0, 2.75, 11.63], [-2.08, 4.13, 12.83], [4.16, 6.88, 14.03], [6.24, 5.49, 15.2], [-2.08, 2.77, 15.19], [-0.0, 4.23, 16.36], [-2.05, 1.38, 17.53], [4.13, 5.61, 18.77], [-4.14, 2.59, 18.87], [-1.99, 3.68, 20.03], [-3.63, 5.23, 33.51], [-7.51, 5.22, 33.04], [-1.84, 3.39, 32.43], [-5.44, 3.39, 32.27], [0.13, 8.89, 31.57], [-3.44, 5.23, 31.18], [-5.64, 5.23, 30.25], [-0.76, 3.39, 29.83], [-3.49, 3.39, 29.17], [1.18, 8.89, 28.91], [-1.56, 5.23, 28.23], [-5.03, 5.23, 27.89], [-7.23, 5.23, 26.93], [-2.38, 3.39, 26.59], [-5.11, 3.38, 25.91], [-0.43, 5.22, 25.62], [-3.17, 5.2, 24.97], [-6.68, 5.17, 24.65], [-0.41, 3.43, 23.42], [-4.04, 3.41, 23.16], [1.54, 8.87, 22.63], [-2.07, 5.29, 22.41], [-4.78, 5.38, 21.71], [-8.36, 5.17, 21.35], [4.69, 7.06, 33.51], [0.81, 7.06, 33.04], [6.48, 5.23, 32.43], [2.89, 5.22, 32.27], [0.13, 5.23, 31.57], [4.88, 7.06, 31.18], [2.68, 7.06, 30.25], [-0.76, 10.73, 29.83], [4.83, 5.23, 29.17], [1.18, 5.23, 28.91], [-1.56, 1.56, 28.23], [3.3, 7.06, 27.89], [1.09, 7.06, 26.93], [5.94, 5.23, 26.59], [3.22, 5.23, 25.89], [-0.45, 1.59, 25.62], [-3.16, 1.57, 24.92], [1.69, 7.05, 24.61], [7.74, 5.23, 23.67], [4.29, 5.23, 23.14], [1.58, 5.26, 22.59], [-2.1, 1.59, 22.34], [3.54, 7.07, 21.51], [-0.22, 7.02, 21.17], [-3.63, 8.9, 33.51], [0.81, 3.39, 33.04], [-1.84, 7.06, 32.43], [-5.44, 7.06, 32.27], [0.13, 1.56, 31.57], [-3.44, 8.9, 31.18], [2.68, 3.39, 30.25], [-0.76, 7.06, 29.83], [-3.49, 7.06, 29.17], [1.18, 1.56, 28.91], [-1.56, 8.9, 28.23], [3.3, 3.39, 27.89], [1.09, 3.4, 26.93], [-2.38, 7.06, 26.59], [-5.13, 7.06, 25.93], [-0.44, 8.88, 25.63], [-3.18, 8.9, 24.97], [1.63, 3.44, 24.62], [-0.42, 7.04, 23.57], [-3.99, 7.03, 23.38], [1.57, 1.52, 22.83], [-2.05, 8.82, 22.45], [3.54, 3.22, 21.81], [0.21, 1.84, 20.65]], "largest_force_eV_per_A": 0.044}, "notes_on_the_results": {"warnings": ["The joined cell has rearranged, moving an atom of Si in ZrSi₂ by 1.7 Å, and another search could end elsewhere."]}, "run_times": ["structure search with the learned potential PET-MAD and D3 (136 atoms): 176 s on 16 vCPUs (AMD EPYC).", "r²SCAN+rVV10 relaxation of a slab in our DFT code, 4 runs (64 to 136 atoms): 144 to 3,458 s each on 16 vCPUs (Intel Xeon).", "r²SCAN+rVV10 single point of a slab in our DFT code (136 atoms): 242 s on 60 vCPUs (AMD EPYC).", "r²SCAN+rVV10 single point of a slab in our DFT code, 2 runs (64 to 72 atoms): 69 to 305 s each on 16 vCPUs (Intel Xeon)."]}